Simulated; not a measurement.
{"formula": "CaAsP", "space_group": "C2", "property": "elastic stiffness", "method": {"name": "r²SCAN, from the stresses under strains of about 1% with the atoms relaxed, at 0 K", "program": "dft", "known_error": "In our tests of r²SCAN on semiconductors and insulators without moments, the bulk modulus was typically 6% from the measured one (167 crystals), and the shear modulus 4%, mostly too high (57)."}, "notes": ["The constants are the independent ones, in Voigt's notation, with x along a and y in the plane of a and b.", "The first three moduli are a polycrystal's, as Hill's means of Reuss's and Voigt's bounds, and they give the sound speeds and the Debye temperature. The hydrostatic bulk modulus is a single crystal's, in the limit of zero pressure. The minimum conductivity is Cahill's estimate of what vibrations alone would carry in the same solid fully disordered, at high temperature, and isn't the crystal's.", "An elastically stable crystal can still have unstable vibrations."], "values": {"bulk_modulus_GPa": 44.9, "shear_modulus_GPa": 33.4, "young_modulus_GPa": 80.4, "poisson_ratio": 0.2, "elastically_stable": true, "elastic_constants_GPa": {"C11": 128, "C12": 32.1, "C13": 25.7, "C22": 84.9, "C23": 18.4, "C33": 68.3, "C44": 35.8, "C55": 33.7, "C66": 34.7, "C15": 0.1, "C25": -7.8, "C35": -11.9, "C46": -5.3}, "density_g_per_cm3": 3.53, "hydrostatic_bulk_modulus_GPa": 41.8, "bulk_modulus_bounds_GPa": [41.8, 48.1], "shear_modulus_bounds_GPa": [32.4, 34.5], "universal_anisotropy_index": 0.47, "bulk_over_shear_modulus": 1.34, "young_moduli_along_x_y_z_GPa": [109, 73.6, 57.8], "linear_compressibilities_along_x_y_z_per_TPa": [3.24, 8.48, 12.2], "longitudinal_sound_speed_km_per_s": 5.04, "transverse_sound_speed_km_per_s": 3.08, "mean_sound_speed_km_per_s": 3.4, "debye_temperature_K": 356, "minimum_lattice_thermal_conductivity_W_per_m_K": 0.77}, "structure": {"cell": {"a": 5.519, "b": 9.567, "c": 5.728, "beta": 114.66}, "sites": [["Ca", "2a", 0, 0, 0], ["Ca", "2b", 0, 0.265, 0.5], ["As", "4c", 0.0989, 0.5262, 0.2354], ["P", "4c", 0.0879, 0.7419, 0.7132]], "relaxed_in": "r²SCAN", "starting_structure": "a calculated one from the Alexandria database"}, "ground_state": {"method": "r²SCAN", "program": "dft", "energy_above_hull_meV_per_atom": 60, "magnetic_order": "none"}, "notes_on_the_results": {"notes": ["The remaining notes are on the crystal's structure and ground state.", "At its size, the gap in r²SCAN is typically 20 to 40% too narrow, by our tests, and can be under half the real one."]}, "run_times": {"this_property": ["r²SCAN relaxation in a fixed cell for the elastic constants, 8 runs (6 atoms, 360 k-points): from 14 s (4 steps) to 33 s (5 steps) on 16 vCPUs, summing to 2.9 min."]}}